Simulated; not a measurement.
{"material": "Pnma GeSe(100) on Cmcm BaCu₄S₃(011)", "family": "junctions of semiconductors and insulators", "design": {"substrate": "BaCu4S3", "film": "GeSe", "fit": 1}, "method": "One abrupt interface between two stoichiometric slabs in vacuum, at 0 K, with the film strained to the substrate. Indices are on the axes of each space group's standard setting. Each crystal was relaxed beforehand in r²SCAN+rVV10 in VASP. The learned potential PET-MAD ranked its faces and endings, and with D3 chose the arrangement, and but for magnetic metals and some other magnets set the film's thinning and inner displacements and each slab's far face, which DFT holds as they are. r²SCAN+rVV10 in our DFT code (PAW, 480 eV, dipole correction) relaxed up to 6 Å on each side of the interface, and the same atoms of each slab alone, for up to three pairs of endings. The values are those of the pair with the highest work of separation less the cost of its two cuts, which is the potential's less what the bare slabs gain in DFT. Band edges are those of the unstrained bulk crystals in HSE06, plus any spin–orbit shift from r²SCAN in VASP, lined up by the atoms' potentials in each slab's middle, and followed to the interface along any field there.", "check_against_measurements": {"summary": "The valence offsets were compared with published measurements on 103 pairs, whatever face was measured, and the conduction offsets on 40, many of them derived from measured gaps. They were 0.91 and 0.93 eV off (root mean square). Half of the valence offsets were within 0.38 eV, but 19 missed by over 1 eV, and the worst by 3.9 eV. Sorted afterwards, those with a face that is said to be made neutral by a partly filled plane, or with a warning of a field, did no better than predicting no change, and those with a gap of over 6 eV were about 1.2 eV off. The work and the dipole are unchecked. About a fifth of the library was added after this comparison: most of its magnets, ordered alloys and semimetals, every crystal of over 24 atoms, and those with Pr, Nd or a noble gas.", "properties": {"valence offset": {"bar": "missed, with a mean error in a change of 0.92 eV, against a bar of 0.35 and 1.76 for predicting no change", "least_change_taken_as_resolved": "0.95 eV"}, "conduction offset": {"bar": "missed, with a mean error in a change of 0.70 eV, against a bar of 0.35 and 1.42 for predicting no change", "least_change_taken_as_resolved": "0.95 eV"}}}, "known_limit": "Our DFT code often warns that a k-mesh, which is shifted off Γ, lacks the crystal's symmetry. For 107 bulk crystals with that warning, the HSE06 gaps were within 0.1 eV of VASP's. Its effect on the slabs is untested.", "warnings": ["Nothing tests how far the two crystals would react in time, or whether this interface could be grown. Other faces, endings or oxygen contents can give very different values."], "caution": "Some of these results are doubtful; see the notes after them.", "substrate": {"formula": "BaCu4S3", "space_group": "Cmcm", "lattice_lengths_A": [3.927, 14.27, 10.082], "face": "(011)", "cells_in_the_ending": 1, "outer_planes_before_relaxing": "S₂, Cu₃S at 0.7 Å, Cu at 1.1 Å, Ba₂ at 1.7 Å", "on_the_relaxed_bare_face": "each element's outermost atom lies at a depth of 0.0 Å for S, 0.1 Å for Cu and 1.4 Å for Ba", "hse06_gap_eV": 0.87, "r2scan_rvv10_gap_without_spin_orbit_coupling_eV": 0.17, "spin_orbit_coupling_included": true, "bare_ionisation_energy_eV": 5.06, "bare_electron_affinity_eV": 4.19}, "film": {"formula": "GeSe", "space_group": "Pnma", "lattice_lengths_A": [10.904, 3.785, 4.571], "face": "(100)", "cells_in_the_ending": 1, "outer_planes_before_relaxing": "GeSe, GeSe at 2.6 Å", "on_the_relaxed_bare_face": "each element's outermost atom lies at a depth of 0.0 Å for Ge and 0.1 Å for Se", "note": "The lattice lengths are the unstrained crystal's, and the bare levels the strained film's.", "hse06_gap_eV": 1.33, "r2scan_rvv10_gap_without_spin_orbit_coupling_eV": 1.04, "spin_orbit_coupling_included": true, "bare_ionisation_energy_eV": 4.91, "bare_electron_affinity_eV": 3.57}, "fit": "4 cells of GeSe(100) on 1 of BaCu₄S₃(011), with [010] along [100], in 68.6 Å² and 176 atoms; the film is strained by +3.7% and −4.4% in the plane and +0.8% along its normal", "values": {"valence_offset_eV": 0.06, "conduction_offset_eV": 0.53, "work_of_separation_J_per_m2": 0.5, "shortest_distance_across_A": 2.38, "interface_dipole_eV": -0.1, "alignment": "between types I and II, as the two valence edges are nearly level"}, "standard_errors": {}, "definitions": {"valence_offset_eV": "The film's valence edge less the substrate's.", "conduction_offset_eV": "The film's conduction edge less the substrate's.", "work_of_separation_J_per_m2": "The energy to part the interface into two relaxed slabs, with the film still strained.", "shortest_distance_across_A": "The shortest distance between an atom of the substrate and one of the film.", "interface_dipole_eV": "How far joining raises the film's levels against the substrate's, from where a common vacuum level puts them."}, "search": ["the learned potential PET-MAD, with D3's dispersion, relaxed 32 placings, and has a work of separation of 0.52 J/m² for this one", "BaCu₄S₃ ends, before relaxing and in one cell of its face, in S₂, Cu₃S at 0.7 Å, Cu at 1.1 Å, Ba₂ at 1.7 Å", "GeSe ends, before relaxing and in one cell of its face, in GeSe, GeSe at 2.6 Å"], "other_endings": [], "bonding": "shortest distance across 2.38 Å (Ge–Cu, the film's atom first); contacts within 1.17 times their covalent radii and 0.7 Å of both atoms' shortest: Ge–Cu 1.5 per nm² at 2.38 Å, Ge–S 1.5 per nm² at 2.55 Å, Se–Cu 1.5 per nm² at 2.57 Å", "structure": {"cell_A": [[3.927, 0.0, 0.0], [0.0, 17.473, 0.0], [0.0, 0.0, 64.0]], "symbols": "S S Cu Cu Cu S Cu Ba Ba Cu S Cu Cu Cu S S S S Cu Cu Cu S Cu Ba Ba Cu S Cu Cu Cu S S S S Cu Cu Cu S Cu Ba Ba Cu S Cu Cu Cu S S S S Cu Cu Cu S Cu Ba Ba Cu S Cu Cu Cu S S S S Cu Cu Cu S Cu Ba Ba Cu S Cu Cu Cu S S S S Cu Cu Cu S Cu Ba Ba Cu S Cu Cu Cu S S Ge Se Se Ge Ge Se Se Ge Ge Se Se Ge Ge Se Se Ge Ge Se Se Ge Ge Se Se Ge Ge Se Se Ge Ge Se Se Ge Ge Se Se Ge Ge Se Se Ge Ge Se Se Ge Ge Se Se Ge Ge Se Se Ge Ge Se Se Ge Ge Se Se Ge Ge Se Se Ge Ge Se Se Ge Ge Se Se Ge Ge Se Se Ge Ge Se Se Ge", "substrate_atoms": 96, "positions_from_the_learned_potential_A": [[1.96, 13.08, 6.6], [3.93, 16.68, 6.54], [1.96, 15.53, 6.62], [0.03, 6.08, 7.2], [2.01, 4.53, 7.74], [0.04, 3.87, 7.01], [3.92, 14.07, 6.72], [1.97, 1.14, 8.06], [1.99, 10.48, 8.38], [0.0, 15.84, 8.68], [0.03, 7.96, 8.26], [1.99, 6.91, 8.87], [0.06, 4.93, 9.32], [1.96, 13.91, 8.73], [0.02, 12.42, 9.79], [1.97, 15.87, 9.83], [0.01, 1.51, 10.49], [2.01, 5.19, 10.57], [3.89, 3.59, 11.29], [1.98, 12.67, 11.04], [0.01, 10.68, 11.28], [1.97, 9.51, 11.41], [1.96, 1.69, 11.62], [0.0, 7.23, 12.18], [3.93, 16.04, 12.23], [1.96, 4.11, 12.79], [1.96, 13.68, 13.02], [3.93, 12.59, 13.15], [1.96, 10.88, 13.24], [0.0, 2.18, 13.26], [1.96, 0.77, 13.79], [0.0, 4.36, 13.86], [1.96, 7.27, 14.66], [0.0, 10.86, 14.74], [1.96, 9.45, 15.26], [0.0, 0.75, 15.29], [1.96, 16.51, 15.37], [0.0, 15.41, 15.5], [0.0, 7.51, 15.74], [1.96, 13.06, 16.29], [1.96, 4.4, 16.35], [3.93, 9.94, 16.91], [0.0, 2.04, 17.14], [1.96, 0.95, 17.27], [3.93, 16.71, 17.35], [1.96, 8.01, 17.38], [0.0, 6.6, 17.9], [1.96, 10.18, 17.98], [0.0, 13.1, 18.78], [1.96, 16.68, 18.86], [3.93, 15.27, 19.38], [1.96, 6.57, 19.41], [0.0, 4.86, 19.49], [1.96, 3.77, 19.62], [1.96, 13.34, 19.85], [0.0, 1.41, 20.41], [3.93, 10.22, 20.47], [1.96, 15.77, 21.02], [1.96, 7.87, 21.26], [3.93, 6.77, 21.39], [1.96, 5.06, 21.47], [0.0, 13.84, 21.5], [1.96, 12.42, 22.02], [0.0, 16.01, 22.1], [1.96, 1.45, 22.9], [0.0, 5.04, 22.97], [1.96, 3.63, 23.5], [0.0, 12.4, 23.52], [1.96, 10.69, 23.61], [0.0, 9.6, 23.74], [0.0, 1.7, 23.97], [1.96, 7.24, 24.53], [1.96, 16.05, 24.58], [0.01, 4.16, 25.11], [0.06, 13.75, 25.4], [2.04, 12.65, 25.47], [0.21, 10.81, 25.61], [1.62, 2.14, 25.79], [0.08, 0.53, 26.12], [1.99, 4.27, 26.21], [3.93, 7.3, 26.85], [2.0, 10.97, 27.07], [3.61, 9.37, 27.57], [2.71, 1.12, 27.74], [0.09, 16.44, 27.99], [2.04, 15.45, 28.48], [1.94, 7.41, 27.98], [0.03, 12.95, 28.63], [3.92, 4.57, 28.67], [1.7, 9.81, 29.14], [1.92, 2.08, 29.52], [3.89, 1.45, 30.35], [1.93, 17.24, 29.8], [0.01, 7.8, 29.89], [1.96, 6.54, 30.04], [3.69, 10.07, 30.1], [1.79, 8.62, 57.46], [3.75, 10.32, 57.3], [1.79, 8.14, 54.98], [3.75, 6.44, 54.83], [1.83, 9.81, 51.93], [3.79, 8.14, 51.69], [1.83, 5.95, 49.42], [3.8, 7.62, 49.19], [1.82, 8.61, 46.43], [3.78, 10.28, 46.19], [1.82, 8.1, 43.93], [3.78, 6.43, 43.69], [1.83, 9.81, 40.94], [3.79, 8.14, 40.7], [1.83, 5.95, 38.43], [3.8, 7.62, 38.2], [1.87, 8.84, 35.54], [3.83, 10.52, 35.35], [1.87, 8.32, 33.03], [3.83, 6.62, 32.72], [1.79, 12.98, 57.46], [3.75, 14.68, 57.3], [1.79, 12.51, 54.98], [3.75, 10.81, 54.83], [1.83, 14.17, 51.93], [3.79, 12.5, 51.69], [1.83, 10.32, 49.42], [3.8, 11.99, 49.19], [1.82, 12.98, 46.43], [3.78, 14.65, 46.19], [1.82, 12.47, 43.93], [3.78, 10.8, 43.69], [1.83, 14.17, 40.94], [3.79, 12.5, 40.7], [1.83, 10.32, 38.43], [3.8, 11.99, 38.2], [1.87, 12.91, 34.8], [3.83, 14.65, 34.62], [1.86, 12.29, 32.33], [3.82, 10.52, 32.59], [1.79, 17.35, 57.46], [3.75, 1.58, 57.3], [1.79, 16.88, 54.98], [3.75, 15.18, 54.83], [1.83, 1.07, 51.93], [3.79, 16.87, 51.69], [1.83, 14.69, 49.42], [3.8, 16.35, 49.19], [1.82, 17.35, 46.43], [3.78, 1.54, 46.19], [1.82, 16.83, 43.93], [3.78, 15.17, 43.69], [1.83, 1.07, 40.94], [3.79, 16.87, 40.7], [1.83, 14.69, 38.43], [3.8, 16.35, 38.2], [1.88, 17.16, 34.88], [3.85, 1.4, 34.94], [1.87, 16.73, 32.25], [3.83, 15.01, 32.15], [1.79, 4.25, 57.46], [3.75, 5.95, 57.3], [1.79, 3.77, 54.98], [3.75, 2.07, 54.83], [1.83, 5.44, 51.93], [3.79, 3.77, 51.69], [1.83, 1.58, 49.42], [3.8, 3.25, 49.19], [1.82, 4.24, 46.43], [3.78, 5.91, 46.19], [1.82, 3.73, 43.93], [3.78, 2.06, 43.69], [1.83, 5.44, 40.94], [3.79, 3.77, 40.7], [1.83, 1.58, 38.43], [3.8, 3.25, 38.2], [1.88, 4.33, 35.43], [3.84, 5.98, 35.24], [1.88, 3.86, 32.85], [3.85, 2.25, 32.62]], "relaxed_positions_A": [[1.96, 13.08, 6.6], [3.93, 16.68, 6.54], [1.96, 15.53, 6.62], [0.03, 6.08, 7.2], [2.01, 4.53, 7.74], [0.04, 3.87, 7.01], [3.92, 14.07, 6.72], [1.97, 1.14, 8.06], [1.99, 10.48, 8.38], [0.0, 15.84, 8.68], [0.03, 7.96, 8.26], [1.99, 6.91, 8.87], [0.06, 4.93, 9.32], [1.96, 13.91, 8.73], [0.02, 12.42, 9.79], [1.97, 15.87, 9.83], [0.01, 1.51, 10.49], [2.01, 5.19, 10.57], [3.89, 3.59, 11.29], [1.98, 12.67, 11.04], [0.01, 10.68, 11.28], [1.97, 9.51, 11.41], [1.96, 1.69, 11.62], [0.0, 7.23, 12.18], [3.93, 16.04, 12.23], [1.96, 4.11, 12.79], [1.96, 13.68, 13.02], [3.93, 12.59, 13.15], [1.96, 10.88, 13.24], [0.0, 2.18, 13.26], [1.96, 0.77, 13.79], [0.0, 4.36, 13.86], [1.96, 7.27, 14.66], [0.0, 10.86, 14.74], [1.96, 9.45, 15.26], [0.0, 0.75, 15.29], [1.96, 16.51, 15.37], [0.0, 15.41, 15.5], [0.0, 7.51, 15.74], [1.96, 13.06, 16.29], [1.96, 4.4, 16.35], [3.93, 9.94, 16.91], [0.0, 2.04, 17.14], [1.96, 0.95, 17.27], [3.93, 16.71, 17.35], [1.96, 8.01, 17.38], [0.0, 6.6, 17.9], [1.96, 10.18, 17.98], [0.0, 13.1, 18.78], [1.96, 16.68, 18.86], [3.93, 15.27, 19.38], [1.96, 6.57, 19.41], [0.0, 4.86, 19.49], [1.96, 3.77, 19.62], [1.96, 13.34, 19.85], [0.0, 1.41, 20.41], [3.93, 10.22, 20.47], [1.96, 15.77, 21.02], [1.96, 7.87, 21.26], [3.93, 6.77, 21.39], [1.96, 5.06, 21.47], [0.0, 13.84, 21.5], [1.96, 12.42, 22.02], [0.0, 16.01, 22.1], [1.96, 1.45, 22.9], [0.0, 5.04, 22.97], [1.96, 3.63, 23.5], [0.0, 12.4, 23.52], [1.96, 10.69, 23.61], [0.0, 9.6, 23.74], [0.0, 1.7, 23.97], [1.96, 7.24, 24.53], [1.96, 16.05, 24.58], [0.02, 4.13, 25.12], [0.04, 13.76, 25.42], [2.01, 12.64, 25.43], [0.15, 10.84, 25.61], [1.65, 2.13, 25.8], [0.07, 0.55, 26.13], [2.0, 4.28, 26.19], [3.92, 7.25, 26.85], [2.02, 10.94, 27.02], [3.66, 9.33, 27.6], [2.76, 1.15, 27.79], [0.05, 16.41, 27.97], [2.01, 15.41, 28.48], [1.93, 7.43, 27.98], [0.03, 12.92, 28.65], [3.95, 4.56, 28.67], [1.72, 9.82, 29.12], [1.95, 2.05, 29.59], [3.91, 1.45, 30.46], [1.94, 17.23, 29.74], [0.06, 7.78, 29.9], [1.99, 6.52, 30.04], [3.71, 10.05, 30.08], [1.83, 8.72, 57.38], [3.8, 10.42, 57.22], [1.83, 8.25, 54.9], [3.79, 6.55, 54.75], [1.87, 9.91, 51.85], [3.84, 8.24, 51.61], [1.88, 6.06, 49.34], [3.84, 7.72, 49.11], [1.87, 8.72, 46.35], [3.83, 10.39, 46.11], [1.87, 8.2, 43.85], [3.83, 6.54, 43.61], [1.87, 9.91, 40.86], [3.84, 8.24, 40.62], [1.88, 6.06, 38.35], [3.84, 7.72, 38.12], [1.88, 8.89, 35.54], [3.84, 10.57, 35.34], [1.88, 8.32, 33.03], [3.84, 6.63, 32.71], [1.83, 13.09, 57.38], [3.8, 14.79, 57.22], [1.83, 12.61, 54.9], [3.79, 10.92, 54.75], [1.87, 14.28, 51.85], [3.84, 12.61, 51.61], [1.88, 10.42, 49.34], [3.84, 12.09, 49.11], [1.87, 13.09, 46.35], [3.83, 14.76, 46.11], [1.87, 12.57, 43.85], [3.83, 10.9, 43.61], [1.87, 14.28, 40.86], [3.84, 12.61, 40.62], [1.88, 10.42, 38.35], [3.84, 12.09, 38.12], [1.87, 12.89, 34.78], [3.84, 14.65, 34.61], [1.87, 12.32, 32.3], [3.82, 10.55, 32.58], [1.83, 17.46, 57.38], [3.8, 1.69, 57.22], [1.83, 16.98, 54.9], [3.79, 15.28, 54.75], [1.87, 1.17, 51.85], [3.84, 16.98, 51.61], [1.88, 14.79, 49.34], [3.84, 16.46, 49.11], [1.87, 17.45, 46.35], [3.83, 1.65, 46.11], [1.87, 16.94, 43.85], [3.83, 15.27, 43.61], [1.87, 1.17, 40.86], [3.84, 16.98, 40.62], [1.88, 14.79, 38.35], [3.84, 16.46, 38.12], [1.89, 17.13, 34.88], [3.85, 1.38, 34.98], [1.88, 16.75, 32.26], [3.84, 15.01, 32.15], [1.83, 4.35, 57.38], [3.8, 6.05, 57.22], [1.83, 3.88, 54.9], [3.79, 2.18, 54.75], [1.87, 5.54, 51.85], [3.84, 3.87, 51.61], [1.88, 1.69, 49.34], [3.84, 3.35, 49.11], [1.87, 4.35, 46.35], [3.83, 6.02, 46.11], [1.87, 3.83, 43.85], [3.83, 2.17, 43.61], [1.87, 5.54, 40.86], [3.84, 3.87, 40.62], [1.88, 1.69, 38.35], [3.84, 3.35, 38.12], [1.89, 4.38, 35.45], [3.85, 6.03, 35.24], [1.9, 3.91, 32.9], [3.87, 2.28, 32.69]], "largest_force_eV_per_A": 0.017}, "notes_on_the_results": {"warnings": ["The joined cell has next to no gap in r²SCAN, so the offsets depend on how the states there are filled.", "Alone, the slab of BaCu₄S₃ has rearranged, moving an atom of Cu by 2.0 Å. Its bare levels are that slab's, and the work is measured against it.", "The calculated cell of BaCu₄S₃ differs in shape from its measured one by over 5%, so the fit and the strains may not be the real crystal's.", "The calculated cell of GeSe differs in shape from its measured one by over 5%, so the fit and the strains may not be the real crystal's."]}, "run_times": ["structure search with the learned potential PET-MAD and D3 (176 atoms): 443 s on 16 vCPUs (AMD EPYC).", "r²SCAN+rVV10 potentials and edges of a bulk crystal in our DFT code, 2 runs (8 to 16 atoms): 7 s each on 16 vCPUs (AMD EPYC).", "HSE06 band edges of a bulk crystal in our DFT code, 2 runs (8 to 16 atoms): 10 to 11 s each on 16 vCPUs (AMD EPYC).", "r²SCAN+rVV10 relaxation of a slab in our DFT code, 3 runs (80 to 176 atoms): 202 to 3,900 s each on 16 vCPUs (Intel Xeon).", "r²SCAN+rVV10 single point of a slab in our DFT code (176 atoms): 231 s on 60 vCPUs (Intel Xeon).", "r²SCAN+rVV10 single point of a slab in our DFT code, 2 runs (80 to 96 atoms): 126 to 143 s each on 16 vCPUs (Intel Xeon)."]}